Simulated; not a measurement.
{"formula": "Cr(C3H6O)2(SCN)2", "space_group": "P-1", "property": "relaxed structure and formation energy", "method": {"name": "r²SCAN+rVV10", "program": "dft", "known_error": "On molecular and organic crystals with hydrogen in our tests, none with a Hubbard U, it put 14 formation energies 0.1 eV per atom below their measured enthalpies, and made volumes 5% too small, on average. Its competing phases and elements may have used one too. Put on one zero, their energies agreed within 0.13 meV per atom in nine of ten, but about one magnetic run in fifty ended in another state."}, "notes": ["The hull is built from a list of measured and predicted phases of these elements, in the same method. Most of those were relaxed by a learned potential and then loosely by DFT, which in a few left the potential's cell as it was.", "In our tests the cohesive energies of 22 transition metals missed by 0.4 eV per atom on average, and a compound carries its elements' errors in proportion.", "The formation energy leaves out zero-point energy, which matters with so much hydrogen.", "An organic compound can lie far above the hull and still keep, since its bonds change only over high barriers.", "A label such as H1 counts that element's sites, in the structure's order.", "Its gap is called direct or indirect in the zone of the magnetic cell, which is twice as large as the crystal's primitive cell and folds its bands.", "Without a U, the gap in r²SCAN+rVV10 of a compound with moments on an open d shell can be several times too narrow.", "r²SCAN+rVV10 can choose the wrong magnetic order, or give one to a crystal that really has none."], "structure": {"cell": {"a": 5.668, "b": 7.584, "c": 7.703, "alpha": 108.22, "beta": 99.58, "gamma": 99.09}, "sites": [["N", "2i", 0.2231, 0.8438, 0.8849], ["H", "2i", 0.0457, 0.7885, 0.5381], ["H", "2i", 0.1009, 0.5748, 0.3979], ["H", "2i", 0.1878, 0.3624, 0.6604], ["H", "2i", 0.3952, 0.6743, 0.1768], ["H", "2i", 0.463, 0.9256, 0.2437], ["H", "2i", 0.4827, 0.8093, 0.4163], ["Cr", "1a", 0, 0, 0], ["C", "2i", -0.0098, 0.3099, 0.6072], ["C", "2i", 0.1182, 0.7961, 0.2814], ["C", "2i", 0.3823, 0.8071, 0.2814], ["C", "2i", 0.3845, 0.7791, 0.8318], ["O", "2i", 0.0139, 0.1295, 0.8056], ["S", "2i", 0.3899, 0.3033, 0.2406]], "relaxed_in": "r²SCAN+rVV10", "before_relaxation": {"source": "a measured one from the Crystallography Open Database", "space_group": "P-1", "cell": {"a": 5.734, "b": 7.769, "c": 7.82, "alpha": 107.9, "beta": 99.03, "gamma": 98.31}, "sites": [["N", "2i", 0.2319, 0.853, 0.8778], ["H", "2i", 0.0359, 0.7451, 0.5044], ["H", "2i", 0.0583, 0.558, 0.3542], ["H", "2i", 0.1801, 0.3596, 0.6705], ["H", "2i", 0.3946, 0.6796, 0.1863], ["H", "2i", 0.4332, 0.8994, 0.2401], ["H", "2i", 0.4543, 0.8079, 0.398], ["Cr", "1a", 0, 0, 0], ["C", "2i", 0.0044, 0.3283, 0.6269], ["C", "2i", 0.1061, 0.781, 0.2685], ["C", "2i", 0.3697, 0.793, 0.2737], ["C", "2i", 0.3913, 0.7923, 0.8257], ["O", "2i", 0.0173, 0.1432, 0.8166], ["S", "2i", 0.3841, 0.2899, 0.2506]]}}, "values": {"formation_energy_eV_per_atom": -0.27, "energy_above_hull_meV_per_atom": 218, "cohesive_energy_eV_per_atom": 4.53, "band_gap_eV": 1.17, "gap_is_direct": true, "least_direct_gap_eV": 1.17, "density_g_per_cm3": 1.56, "volume_Å3_per_atom": 11.19, "magnetic_order": "antiferromagnetic", "kind_of_order_is_decided_in_this_method": true, "net_moment_μB_per_formula_unit": 0.0, "dimensions_of_bonding": 1, "is_polar": false, "nearest_neighbours_Å": {"H–C": 1.09, "N–C": 1.18, "C–O": 1.24, "C–S": 1.62, "N–Cr": 1.99}, "neighbours": {"N": "1 C at 1.18 Å and 1 Cr at 1.99 Å (C–N–Cr 169°)", "H1, H2, H3, H4, H5 and H6": "1 C at 1.09 to 1.10 Å", "Cr": "2 N at 1.99 Å, 2 O at 2.04 Å and 2 S at 2.82 Å [CrN₂O₂S₂ octahedron, uneven bonds, angles 86 to 94°]", "C1 and C3": "3 H at 1.09 to 1.10 Å and 1 C at 1.49 Å", "C2": "1 O at 1.24 Å and 2 C at 1.49 Å", "C4": "1 N at 1.18 Å and 1 S at 1.62 Å (N–C–S 178°)", "O": "1 C at 1.24 Å and 1 Cr at 2.04 Å (C–O–Cr 139°)", "S": "1 C at 1.62 Å and 1 Cr at 2.82 Å (C–S–Cr 99°)"}, "shortest_distances_of_other_pairs_Å": {"Cr–C": 3.08}, "lowest_mixture_of_other_formulas": [{"formula": "(NH4)2S", "space_group": "Fm-3m", "share_of_atoms": 0.356, "formation_energy_eV_per_atom": -0.377, "structure_is_from": "OQMD"}, {"formula": "C", "share_of_atoms": 0.278}, {"formula": "Cr(OH)3", "space_group": "R-3", "share_of_atoms": 0.173, "formation_energy_eV_per_atom": -1.597, "structure_is_by_analogy": true}, {"formula": "CH4", "space_group": "I-43m", "share_of_atoms": 0.093, "formation_energy_eV_per_atom": -0.258, "structure_is_from": "the Materials Project"}, {"formula": "(NH4)2S5", "space_group": "P2_1/c", "share_of_atoms": 0.069, "formation_energy_eV_per_atom": -0.3, "structure_is_from": "the Materials Project"}, {"formula": "Cr2S3", "space_group": "R-3", "share_of_atoms": 0.031, "formation_energy_eV_per_atom": -1.059, "structure_is_from": "the Materials Project"}], "energy_above_that_mixture_meV_per_atom": 218}, "measured": ["Measured at 121 K: a = 5.734 Å, b = 7.769 Å, c = 7.820 Å, α = 107.90°, β = 99.03° and γ = 98.31° (Inorganic Chemistry, 2012; COD 4330309). The relaxed volume is 5.7% smaller. In the measured cell, the relaxed fractional coordinates put every atom but H within 0.18 Å of its measured place, and every H within 0.37 Å. A measured place of H is often rough, above all where it was found with X-rays, which hardly see H and put it too near the atom that it is bonded to.", "Measured: volume 11.87 Å³/atom (121 K, diffraction)."], "notes_on_the_results": {"notes": ["DFT reaches this structure both by itself and after a learned potential has taken the relaxation's first steps. No distortion of lower symmetry was looked for, except any that an order of spins or orbitals brings, so the crystal may be unstable against one.", "Its volume ends 6% smaller than in the measured structure from which it began. The calculation leaves out thermal and zero-point expansion.", "The strongest bonds, judged by their lengths, form chains, and the shortest contact between those is H–H at 2.52 Å. Between atoms other than H it is C–C at 3.48 Å.", "The formation energy is relative to N₂ molecules, H₂ molecules, antiferromagnetic bcc Cr, graphite, O₂ molecules and orthorhombic S₈.", "No other structure of this formula was found to lie lower."]}, "run_times": {"relaxation_and_ground_state": ["The learned potential PET-OMat, first guess at the structure, which DFT may not use (27 atoms): 13 s on 4 vCPUs (AMD EPYC).", "r²SCAN+rVV10 single point, 15 runs: from 6 s (27 atoms, 36 k-points, light settings) to 12 s (54 atoms, 20 k-points, spin-polarised, light settings) on 16 vCPUs (AMD EPYC), summing to 2.4 min.", "r²SCAN+rVV10 relaxation, 7 runs (spin-polarised): from 11 s (27 atoms, 36 k-points, 2 steps) to 47 s (54 atoms, 18 k-points, 9 steps) on 16 vCPUs (AMD EPYC), summing to 3.5 min.", "r²SCAN+rVV10 single point with band energies, 3 runs (54 atoms, 75 k-points, spin-polarised): from 38 s (bands at 30 k-points) to 63 s (bands at 89 k-points) on 16 vCPUs (AMD EPYC), summing to 2.4 min.", "Together these used 2.2 vCPU-hours."]}}